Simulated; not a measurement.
{"formula": "Rh3SnBi2", "space_group": "Cmcm", "property": "Bader charges", "method": {"name": "r²SCAN, with Bader's analysis of the density", "program": "our DFT code", "known_error": "In our tests on over 100 crystals, our DFT code's and VASP's mean charges of an element differed by 0.01 e in the median, and by about 0.3 e at most, in perchlorates, where our DFT code's match a calculation with all the electrons."}, "notes": ["A Bader charge is not an oxidation state: in a salt it's usually smaller, and in an alloy it also counts how the atoms share the space.", "Our own script averages the atoms' charges, and gives any maximum of the density on a bond between two like atoms of a non-metal or metalloid to those atoms.", "Electrons between the atoms, as in an electride, count as an atom's unless the density has a maximum there.", "The values leave out spin–orbit coupling."], "structure": {"cell": {"a": 12.159, "b": 7.063, "c": 5.683}, "sites": [["Rh", "4a", 0, 0, 0], ["Rh", "8e", 0.34, 0, 0], ["Sn", "4c", 0, 0.3303, 0.25], ["Bi", "8g", 0.1673, 0.833, 0.25]], "relaxed_in": "r²SCAN", "starting_structure": "a calculated one from the Alexandria database"}, "values": {"mean_charges_e": {"Rh": -0.54, "Sn": 0.67, "Bi": 0.48}, "mean_basin_volumes_Å3": {"Rh": 19.1, "Sn": 19.4, "Bi": 22.7}}, "ground_state": {"method": "r²SCAN", "program": "our DFT code", "energy_above_hull_meV_per_atom": 8, "magnetic_order": "none"}, "run_times": {"this_property": ["Our DFT code, r²SCAN single point with Bader charges (12 atoms, 360 k-points): 63 s on 4 vCPUs (Intel Xeon)."]}}